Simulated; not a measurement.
{"formula": "Y5Mg16Cu5", "space_group": "Cmcm", "property": "relaxed structure and formation energy", "method": {"name": "r²SCAN", "program": "dft", "known_error": "On alloys and other crystals with few anions or none in our tests, it missed measured formation enthalpies by 0.05 eV per atom and volumes by 1.5% on average. Its competing phases and elements may have used any of our builds. Put on one zero, their energies agreed within 0.13 meV per atom in nine of ten, but about one magnetic run in fifty ended in another state."}, "notes": ["A learned potential took the relaxation's first steps, and DFT finished it. No distortion of lower symmetry was looked for, except any that an order of spins or orbitals brings, so the crystal may be unstable against one.", "The hull is built from a list of measured and predicted phases of these elements, in the same method. Most of those were relaxed by a learned potential and then loosely by DFT, which in a few left the potential's cell as it was.", "In our tests the cohesive energies of 22 transition metals missed by 0.4 eV per atom on average, and a compound carries its elements' errors in proportion.", "The states at the Fermi level are averaged over about 0.1 eV.", "A label such as Y1 counts that element's sites, in the structure's order.", "The formation energy is relative to hcp Y (ferromagnetic in r²SCAN, unlike the real metal; the moments lower that metal by about 40 meV per Y atom), hcp Mg and fcc Cu.", "Our list of phases has no other structure of this formula, so none was compared."], "structure": {"cell": {"a": 4.093, "b": 19.162, "c": 28.978}, "sites": [["Y", "4c", 0, 0.1273, 0.25], ["Y", "8f", 0, 0.0876, 0.1231], ["Y", "8f", 0, 0.1038, 0.6567], ["Mg", "4c", 0, 0.3784, 0.25], ["Mg", "4c", 0, 0.7655, 0.25], ["Mg", "8f", 0, 0.0465, 0.5463], ["Mg", "8f", 0, 0.1914, 0.0112], ["Mg", "8f", 0, 0.2559, 0.1682], ["Mg", "8f", 0, 0.2783, 0.5907], ["Mg", "8f", 0, 0.3386, 0.0702], ["Mg", "8f", 0, 0.4255, 0.5323], ["Mg", "8f", 0, 0.4822, 0.6961], ["Cu", "4c", 0, 0.9717, 0.25], ["Cu", "8f", 0, 0.3351, 0.6794], ["Cu", "8f", 0, 0.4754, 0.1044]], "relaxed_in": "r²SCAN", "before_relaxation": {"source": "a calculated one from the Materials Project", "space_group": "Cmcm", "cell": {"a": 4.154, "b": 19.092, "c": 28.893}, "sites": [["Y", "4c", 0, 0.1275, 0.25], ["Y", "8f", 0, 0.0878, 0.1228], ["Y", "8f", 0, 0.104, 0.6567], ["Mg", "4c", 0, 0.378, 0.25], ["Mg", "4c", 0, 0.7659, 0.25], ["Mg", "8f", 0, 0.0467, 0.546], ["Mg", "8f", 0, 0.1915, 0.0113], ["Mg", "8f", 0, 0.2568, 0.1682], ["Mg", "8f", 0, 0.2783, 0.5906], ["Mg", "8f", 0, 0.3383, 0.0703], ["Mg", "8f", 0, 0.4252, 0.5323], ["Mg", "8f", 0, 0.4819, 0.6959], ["Cu", "4c", 0, 0.9714, 0.25], ["Cu", "8f", 0, 0.3347, 0.6791], ["Cu", "8f", 0, 0.4754, 0.1042]]}}, "values": {"formation_energy_eV_per_atom": -0.143, "energy_above_hull_meV_per_atom": 0, "cohesive_energy_eV_per_atom": 2.74, "band_gap_eV": 0.0, "states_at_fermi_level_per_eV_per_atom": 0.49, "unenhanced_sommerfeld_coefficient_mJ_per_K2_per_mol_of_atoms": 1.16, "density_g_per_cm3": 3.36, "volume_Å3_per_atom": 21.85, "magnetic_order": "none", "dimensions_of_bonding": 3, "is_polar": false, "nearest_neighbours_Å": {"Mg–Cu": 2.68, "Y–Cu": 2.96, "Mg–Mg": 2.98}, "neighbours": {"Y1": "5 Cu at 2.98 Å and 8 Mg (4 at 3.32, 2 at 3.35 and 2 at 3.42 Å)", "Y2": "4 Cu (2 at 3.01 and 2 at 3.02 Å), 9 Mg at 3.23 to 3.80 Å and 2 Y at 3.76 and 3.79 Å", "Y3": "3 Cu (2 at 2.96 and 1 at 3.07 Å) and 10 Mg at 3.30 to 3.69 Å", "Mg1, Mg2 and Mg5": "2 Cu at 2.71 to 2.81 Å, 6 Mg at 2.98 to 3.34 Å and 4 Y at 3.35 to 3.69 Å", "Mg3": "2 Cu at 2.68 Å (99° apart), 8 Mg at 3.09 to 3.24 Å and 2 Y at 3.38 and 3.40 Å [distorted cuboctahedron]", "Mg4": "11 Mg at 3.10 to 3.39 Å and 1 Y at 3.80 Å", "Mg6": "1 Cu at 2.79 Å, 8 Mg at 3.09 to 3.39 Å and 2 Y at 3.42 Å", "Mg7 and Mg8": "1 Cu at 2.80 to 2.82 Å, 9 Mg at 3.09 to 3.41 Å and 2 Y at 3.34 to 3.42 Å [cuboctahedron]", "Mg9": "4 Cu (2 at 2.72, 1 at 2.78 and 1 at 2.86 Å), 2 Mg at 3.09 and 3.12 Å and 6 Y (2 at 3.23, 2 at 3.30 and 2 at 3.32 Å)", "Cu1": "6 Mg at 2.72 Å and 3 Y (1 at 2.98 and 2 at 3.07 Å)", "Cu2 and Cu3": "5 Mg at 2.68 to 2.86 Å and 4 Y at 2.96 to 3.02 Å"}, "lowest_mixture_of_other_formulas": [{"formula": "Y5Mg13Cu5", "space_group": "Cmcm", "share_of_atoms": 0.505, "formation_energy_eV_per_atom": -0.157, "structure_is_from": "the Materials Project"}, {"formula": "YMg4Cu", "space_group": "Cmmm", "share_of_atoms": 0.494, "formation_energy_eV_per_atom": -0.125, "structure_is_from": "the Materials Project"}], "energy_above_that_mixture_meV_per_atom": -2}, "notes_on_the_results": {"notes": ["The relaxed crystal is itself among the listed phases, one from the Materials Project, and the Materials Project or the COD lists a sample in its space group.", "No lower state came from starting with parallel or opposed spins."]}, "run_times": {"relaxation_and_ground_state": ["The learned potential PET-MAD, first guess at the structure, which DFT may not use (52 atoms): 18 s on 4 vCPUs (AMD EPYC).", "r²SCAN single point, 15 runs: from 20 s (52 atoms, 40 k-points, light settings) to 2.7 min (104 atoms, 20 k-points, spin-polarised, light settings) on 16 vCPUs, summing to 16 min.", "r²SCAN relaxation (52 atoms, 40 k-points, 4 steps): 61 s on 16 vCPUs (AMD EPYC).", "r²SCAN single point with band energies (52 atoms, 40 k-points, bands at 60 k-points): 68 s on 16 vCPUs (AMD EPYC).", "Together these used 5.0 vCPU-hours."]}}